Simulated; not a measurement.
{"formula": "Rb2AgPS4", "space_group": "P-1", "property": "effective masses", "method": {"name": "r²SCAN+rVV10 without spin–orbit coupling or phonons, as the bare bands' conductivity masses, averaged over each edge's carriers at 300 K", "program": "The DFT code and BoltzTraP2 26.3.1", "known_error": "In our tests against HSE06 with spin–orbit coupling, r²SCAN's mean masses were 8% off for the electrons of 12 semiconductors and 13% off for the holes of nine, which were mostly too light."}, "notes": ["A carrier's mass is the harmonic mean over directions.", "The distance to the next band is the least at one k-point, among the states within 0.1 eV of the edge.", "Coordinates of k are in the reciprocal axes of the conventional cell.", "The remaining notes are on the crystal's structure and ground state.", "r²SCAN+rVV10 puts Cu's and Ag's filled d levels too high, so such a compound's gap is typically 0.6 to 1.1 eV too narrow, and can close."], "values": {"electron_mass_mₑ": 1.0, "electron_masses_by_direction_mₑ": {"at 3° from b": 0.49, "at 25° from [10−1]": 1.8, "at 20° from [101]": 2.9}, "electron_density_of_states_mass_mₑ": 1.6, "effective_density_of_conduction_states_at_300_K_per_cm3": 5.2e+19, "conduction_bottom_at": "Γ", "distance_to_the_next_conduction_band_eV": 0.12, "hole_mass_mₑ": 2.6, "hole_masses_by_direction_mₑ": {"at 6° from [1−10]": 1.5, "at 11° from [110]": 2.8, "at 7° from the normal to the ab plane": 8.0}, "hole_density_of_states_mass_mₑ": 3.8, "effective_density_of_valence_states_at_300_K_per_cm3": 1.8e+20, "valence_top_at": "zone-boundary point k = (0, 0, 0.5)", "distance_to_the_next_valence_band_eV": 0.04}, "structure": {"cell": {"a": 6.608, "b": 6.846, "c": 10.895, "alpha": 95.13, "beta": 107.68, "gamma": 111.35}, "sites": [["Rb", "2i", 0.0587, 0.0204, 0.3102], ["Rb", "2i", 0.3487, 0.7309, 0.1023], ["Ag", "2i", 0.2845, 0.5911, 0.4147], ["P", "2i", 0.3668, 0.6441, 0.7338], ["S", "2i", 0.0732, 0.5599, 0.7841], ["S", "2i", 0.3419, 0.3689, 0.6233], ["S", "2i", 0.3439, 0.2305, 0.0989], ["S", "2i", 0.374, 0.8687, 0.62]], "relaxed_in": "r²SCAN+rVV10", "starting_structure": "a calculated one from the Materials Project"}, "ground_state": {"method": "r²SCAN+rVV10", "program": "dft", "energy_above_hull_meV_per_atom": 0, "magnetic_order": "none"}, "run_times": {"this_property": ["r²SCAN+rVV10 single point with band energies, 5 runs (16 atoms, 24 k-points): from 13 s (bands at 74 k-points) to 27 s (bands at 320 k-points) on 16 vCPUs (AMD EPYC), summing to 1.8 min.", "BoltzTraP2, band interpolation and Boltzmann transport (16 atoms, 6 bands, 604 irreducible k-points): 10 s on 4 vCPUs (AMD EPYC).", "Together these used 29 vCPU-minutes."]}}